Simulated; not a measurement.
{"formula": "HfRu3Ga2", "space_group": "P-3m1", "property": "electric field gradients and quadrupole couplings", "method": {"name": "r²SCAN", "program": "dft", "known_error": "In our tests on 74 crystals, 83 quadrupole couplings of various elements lay typically 10% from the measured ones, and within 25% four times in five, though small ones can be far off."}, "notes": ["The gradients are for atoms at rest. Vzz is the tensor's principal value of largest size. A coupling is the size of eQVzz/h, for the isotope's tabulated quadrupole moment Q (Stone, IAEA, INDC(NDS)-0833, 2021). A site's number counts its element's sites in the structure's order.", "Spin–orbit coupling is left out, which can move the gradients at and beside Hf. In our tests it moved some heavy elements' by next to nothing, and Bi's in Bi₂Se₃ by over half."], "caution": "Some of these results are doubtful; see the notes after them.", "values": {"sites": {"Hf": {"Vzz_1e21_V_per_m2": 4.49, "asymmetry": 0.0, "isotope": "177Hf", "quadrupole_coupling_size_MHz": 366, "highest_NQR_line_MHz": 78.3}, "Ru1": {"Vzz_1e21_V_per_m2": 3.98, "asymmetry": 0.0, "isotope": "101Ru", "quadrupole_coupling_size_MHz": 44.3, "highest_NQR_line_MHz": 13.3}, "Ru2": {"Vzz_1e21_V_per_m2": 3.14, "asymmetry": 0.0, "isotope": "101Ru", "quadrupole_coupling_size_MHz": 34.9, "highest_NQR_line_MHz": 10.5}, "Ga": {"Vzz_1e21_V_per_m2": -0.09, "asymmetry": 0.0, "Vzz_axis": "along c (towards a neighbouring Ru)", "isotope": "69Ga", "quadrupole_coupling_size_MHz": 0.366, "highest_NQR_line_MHz": 0.183}}}, "structure": {"cell": {"a": 4.377, "c": 5.269}, "sites": [["Hf", "1a", 0, 0, 0], ["Ru", "1b", 0, 0, 0.5], ["Ru", "2d", "1/3", "2/3", 0.1894], ["Ga", "2d", "1/3", "2/3", 0.6825]], "relaxed_in": "r²SCAN", "starting_structure": "a calculated one from the Alexandria database"}, "ground_state": {"method": "r²SCAN", "program": "dft", "energy_above_hull_meV_per_atom": 0, "magnetic_order": "none"}, "notes_on_the_results": {"notes": ["By Löwdin's projections, Ga's p orbital along the axis of Vzz holds 0.77 electrons, and the two across it 0.77 each on average. These counts move charge from anions to cations, so they compare only between sites with like neighbours, and to about 0.03 electron. In our tests an imbalance of under 0.2 electron followed the gradient poorly.", "At Hf, Ru1 and Ru2, a coarser mesh of k-points may change the gradient by up to a quarter, or by 0.04 × 10²¹ V/m² where it is small."]}, "run_times": {"this_property": ["r²SCAN single point with electric field gradients (6 atoms, 5,808 k-points): 17 s on 16 vCPUs (AMD EPYC).", "r²SCAN single point with electric field gradients (6 atoms, 2,304 k-points): 29 s on 4 vCPUs (AMD EPYC).", "r²SCAN single point (6 atoms, 1,152 k-points): 20 s on 4 vCPUs (AMD EPYC).", "Together these used 7.8 vCPU-minutes."]}}